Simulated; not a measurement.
{"formula": "FeSi4P4", "space_group": "P1", "property": "point defect", "of": {"defect": "Se on P's site", "site": ["P", "1a", 0.1568, 0.0112, 0.3092]}, "method": {"name": "r²SCAN supercell at one k-point, searched from several starting structures in PBEsol, corrected for its size, and set against HSE06's band edges", "program": "VASP 6.6.1, with our DFT code for the band edges and the permittivity, and pydefect 0.10.1 for the correction"}, "notes": ["Only the nearest neighbours are listed, so longer bonds may be left out. HSE06 may make the gap of a non-magnetic compound of Fe far too wide, as it does pyrite's by over 1 eV, so levels may lie nearer one edge or both than is given. The edges' error also passes into the formation energies of charged states, and of those with a shallow or localised carrier.", "The remaining notes are on the crystal's structure and ground state.", "The gap in r²SCAN is typically 20 to 30% too narrow, by our tests."], "caution": "Some of these results are doubtful; see the notes after them.", "values": {"host_band_gap_eV": 1.87, "stable_charges": [1, 0], "transition_levels": [{"charges": "+1/0", "above_valence_band_eV": 1.83, "below_conduction_band_eV": 0.04, "kind": "shallow donor"}], "formation_energy_with_fermi_level_at_valence_band_top_eV": {"+1": -0.16, "0": 1.67}, "formation_energy_with_fermi_level_in_mid_gap_eV": 0.78, "growth_for_these_energies": {"favours_the_defect": "most", "chemical_potentials_from_elements_at_0_K_eV": {"Se": -0.72, "P": -0.33}, "in_equilibrium_with": ["solid FeSi₂ from the Materials Project", "solid SiSe₂ from the Materials Project"]}}, "structure": {"cell": {"a": 4.873, "b": 5.545, "c": 6.06, "alpha": 85.34, "beta": 68.37, "gamma": 70.39}, "sites": [["Fe", "1a", 0, 0, 0], ["Si", "1a", 0.2385, 0.3382, 0.431], ["Si", "1a", 0.3458, 0.5999, 0.8853], ["Si", "1a", 0.681, 0.7771, 0.2165], ["Si", "1a", 0.8473, 0.9715, 0.6973], ["P", "1a", 0.1568, 0.0112, 0.3092], ["P", "1a", 0.3296, 0.2194, 0.7686], ["P", "1a", 0.6341, 0.3998, 0.1177], ["P", "1a", 0.7637, 0.6423, 0.5646]], "relaxed_in": "r²SCAN", "starting_structure": "a calculated one from the Materials Project"}, "ground_state": {"method": "r²SCAN", "program": "our DFT code", "energy_above_hull_meV_per_atom": 0, "magnetic_order": "none"}, "notes_on_the_results": {"notes": ["Charges from +1 to −1 were calculated, in a supercell of 63 atoms whose images lie 9.5 Å apart. There, at one mean-value k-point, away from Γ, VASP relaxed 14 defect structures with PBEsol, and then, with r²SCAN, the best at each charge that the defect held. A relaxation stops, often at its first step in the second functional, once it is predicted to gain under 4 meV more in the first or 8 meV in the second, and that gain is counted. One that runs out of steps may have up to 50 meV left. The size correction (after Kumagai and Oba) uses a static permittivity of 16.7 to 20.0 by axis. Of three sites it is on the one that is lowest at a charge of +1, by 0.02 and 0.09 eV in PBEsol. Its other charges were started only there, and on another site its levels may differ. Of the four sites that P has, only three were calculated.", "Aligned by the mean electrostatic potential, HSE06's valence-band top lies 0.57 eV below r²SCAN's, and its conduction-band bottom 0.01 eV above r²SCAN's, whose gap is 1.29 eV with the supercell's settings. Unless it is said below, a deep level stays put while those edges move, so its depth changes by that edge's shift.", "The level (+1/0) is shallow: no deeper state of its electron was found by a search that began in PBEsol, and a hydrogen-like model with a calculated band mass of 1 free-electron masses binds it by roughly 0.042 eV.", "At a charge of +1, it has 3 Si at 2.31 to 2.45 Å and 1 Fe at 2.39 Å, where P had 3 Si at 2.22 to 2.32 Å and 1 Fe at 2.28 Å.", "This method can miss carriers that trap themselves on low-spin Co in its oxides, so it may miss one on Fe here, and a shallow level may in truth be deep. At a charge of −1 the extra electrons spread widely from each of the search's usual starting structures that settled in PBEsol, whose conduction band lies too low. So four distorted starting structures were relaxed again at a k-point where that band lies 0.29 eV higher. None gave a settled structure with those electrons localised in the gap. A DX centre isn't ruled out.", "With the Fermi level at the valence-band top, the formation energy is 3.73 eV at a charge of −1. By these runs that charge is never stable, and in a larger cell the defect may not keep it.", "With the Fermi level less than 0.16 eV above the valence-band top its energy is below zero, so it would form until it had pushed the Fermi level back."], "on_the_method": {"known_error": "Twenty donors' levels were 0.15 eV from measured ones on average, but the seven deeper than 0.1 eV were 0.4 off and the worst 1.4; formation energies were 0.5 eV off for Schottky and Frenkel pairs, nearly all in halides, and a like calculation of neutral oxygen vacancies was 0.8 eV off."}}, "run_times": {"this_property": ["Our DFT code, r²SCAN single point (9 atoms, 75 k-points): 10 s on 4 vCPUs (Intel Xeon 6975P-C).", "Our DFT code, HSE06 single point with band energies (9 atoms, 120 k-points, bands at 8 k-points): 3.6 min on 16 vCPUs (AMD EPYC).", "Our DFT code, r²SCAN single point with band energies (9 atoms, 150 k-points, bands at 4 k-points): 14 s on 4 vCPUs (Intel Xeon 6975P-C).", "Our DFT code, r²SCAN DFPT Γ-point phonons, permittivity and Born charges with their ground state (9 atoms, 120 k-points, further k-points of its own for the field's response): 60 s on 16 vCPUs (AMD EPYC).", "pydefect, finite-size charge corrections, 13 runs: 1 s each on 4 vCPUs (AMD EPYC), summing to 13 s.", "Its runs, timed or not, include those on the perfect crystal, and any on an element, but not those behind its hull of competing phases."]}}